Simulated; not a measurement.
{"formula": "SrNb2O6", "space_group": "Pbam", "property": "relaxed structure and formation energy", "method": {"name": "r²SCAN", "program": "dft", "known_error": "On oxides and halides in our tests, it missed measured formation enthalpies by 0.07 eV per atom and volumes by 1% on average. Its competing phases and elements may have used any of our builds. Put on one zero, their energies agreed within 0.13 meV per atom in nine of ten, but about one magnetic run in fifty ended in another state."}, "notes": ["The hull is built from a list of measured and predicted phases of these elements, in the same method. Most of those were relaxed by a learned potential and then loosely by DFT, which in a few left the potential's cell as it was.", "In our tests the cohesive energies of 22 transition metals missed by 0.4 eV per atom on average, and a compound carries its elements' errors in proportion.", "A label such as O1 counts that element's sites, in the structure's order.", "The formation energy is relative to fcc Sr (ferromagnetic in r²SCAN, unlike the real metal; the moments lower that metal by about 8 meV per Sr atom), bcc Nb and O₂ molecules.", "In a wide-gap oxide of Ti, V, Nb, Ta, Mo or W, the gap in r²SCAN is typically 0 to 15% below the measured edge of absorption, by our tests."], "caution": "Some of these results are doubtful; see the notes after them.", "structure": {"cell": {"a": 5.862, "b": 10.669, "c": 3.847}, "sites": [["Sr", "2a", 0, 0, 0], ["Nb", "4h", 0.0452, 0.3519, 0.5], ["O", "4g", 0.1023, 0.3606, 0], ["O", "4h", 0.1031, 0.8024, 0.5], ["O", "4h", 0.2102, 0.54, 0.5]], "relaxed_in": "r²SCAN", "before_relaxation": {"source": "a guess, made by putting other elements into another crystal's structure, and relaxing or resizing it with learned potentials", "space_group": "Pbam", "cell": {"a": 5.881, "b": 10.701, "c": 3.816}, "sites": [["Sr", "2a", 0, 0, 0], ["Nb", "4h", 0.0418, 0.3512, 0.5], ["O", "4g", 0.1043, 0.3623, 0], ["O", "4h", 0.1032, 0.8029, 0.5], ["O", "4h", 0.2104, 0.5411, 0.5]]}}, "values": {"formation_energy_eV_per_atom": -3.109, "energy_above_hull_meV_per_atom": 22, "cohesive_energy_eV_per_atom": 6.63, "band_gap_eV": 3.12, "gap_is_direct": false, "least_direct_gap_eV": 3.58, "density_g_per_cm3": 5.1, "volume_Å3_per_atom": 13.37, "magnetic_order": "none", "dimensions_of_bonding": 3, "is_polar": false, "nearest_neighbours_Å": {"Nb–O": 1.86, "Sr–O": 2.6}, "neighbours": {"Sr": "10 O (4 at 2.60, 2 at 2.77 and 4 at 2.92 Å)", "Nb": "6 O at 1.86 to 2.23 Å [NbO₆ octahedron, uneven bonds, angles 78 to 103°]", "O1": "2 Nb at 1.95 Å (160° apart) and 1 Sr at 2.77 Å", "O2": "2 Nb at 1.86 and 2.13 Å (132° apart) and 2 Sr at 2.92 Å", "O3": "2 Nb at 1.89 and 2.23 Å (102° apart) and 2 Sr at 2.60 Å"}, "shortest_distances_of_other_pairs_Å": {"Nb–Nb": 3.2, "Sr–Nb": 3.65, "Sr–Sr": 3.85}, "lowest_mixture_of_other_formulas": [{"formula": "SrNb4O11", "space_group": "P6_322", "share_of_atoms": 0.593, "formation_energy_eV_per_atom": -3.028, "structure_is_by_analogy": true}, {"formula": "Sr2Nb2O7", "space_group": "Cmc2_1", "share_of_atoms": 0.407, "formation_energy_eV_per_atom": -3.201, "structure_is_from": "the Materials Project"}], "energy_above_that_mixture_meV_per_atom": -10}, "measured": ["Measured on SrNb2O6 (P21/c): band gap 4.18 eV (powder, UV-vis diffuse reflectance absorption edge).", "Measured on SrNb2O6 (monoclinic, P21/c): density 5.11 g/cm³ (298 K).", "Measured on SrNb2O6 (P21/c): volume 13.18 Å³/atom (diffraction)."], "notes_on_the_results": {"notes": ["A learned potential took the relaxation's first steps, and DFT finished it. Its relaxation looked for no distortion of lower symmetry, except any that an order of spins or orbitals brings. A separate calculation of its harmonic phonons, in the same method, gave an imaginary mode. That may mean that the crystal would distort at 0 K. These values are for the structure as given.", "Through its 10 O, Sr shares faces with 2 Sr and 4 Nb, and corners with 8 Nb. Through its 6 O, Nb shares faces with 2 Sr, an edge with 1 Nb, and corners with 4 Sr and 4 Nb (Nb–O–Nb 132 to 160°).", "The crystal lies 22 meV per atom above another structure of this formula, a measured one (COD 1530911) in space group P2_1/c. That structure has a formation energy of −3.131 eV per atom and 13.3 Å³ per atom, and is listed with 36 atoms in its primitive cell. On its own mesh of k-points, that structure's gap is 3.5 eV in r²SCAN.", "The relaxed crystal is itself among the listed phases, one built by analogy with a form of BaNb₂O₆.", "No moments survive from a start with parallel spins.", "The band gap is indirect, from the zone-boundary point k = (0, 0, 0.5) to Γ. The least direct gap lies at Γ. Here k is in the reciprocal axes of the conventional cell."]}, "run_times": {"relaxation_and_ground_state": ["The learned potential PET-MAD, first guess at the structure, which DFT may not use (18 atoms): 10 s on 4 vCPUs (Intel Xeon).", "r²SCAN single point, 2 runs (18 atoms): 19 s (160 k-points) and 20 s (40 k-points, spin-polarised) on 4 vCPUs (AMD EPYC).", "r²SCAN relaxation (18 atoms, 40 k-points, 7 steps): 18 s on 4 vCPUs (AMD EPYC).", "r²SCAN single point with band energies (18 atoms, 40 k-points, bands at 84 k-points): 10 s on 16 vCPUs (AMD EPYC).", "r²SCAN single point with band energies (18 atoms, 40 k-points, bands at 8 k-points): 11 s on 4 vCPUs (AMD EPYC).", "Together these used 7.9 vCPU-minutes."]}}